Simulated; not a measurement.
{"material": "amorphous In₅₀Sn₅₀ oxide", "family": "amorphous oxide semiconductors", "design": {"base": "In", "second": "Sn", "second_percent": 50, "third": null, "third_percent": 0, "fourth": null, "fourth_percent": 0}, "nominal_atomic_percent": {"In": 18.18, "O": 63.64, "Sn": 18.18}, "method": "One cell of this glass, which learned potentials quenched from the melt and DFT then relaxed. One cell's values scatter about the glass's. Springs kept the hot anions from pairing. So fast a quench leaves more disorder than a real glass has, and the composition may really crystallise or unmix. VASP then calculated the cells in r²SCAN+rVV10 at one k-point, without spin. A cell counts as relaxed if no force is over 0.15 eV/Å. A learned potential proposes how the ions follow a strain or a field, and directions in which it slides are pinned. That can leave one cell's modulus a fifth too high. The moduli are Voigt's averages, an upper bound. Neighbours are counted within 1.32 times the cation's usual distance to its three nearest anions, and their means are over the cations. The mean bond length averages each kind of bond's median. The formation energy is from the elements' crystals and molecules, whose runs had their own cutoff and k-meshes, with no correction. The electrons' responses are plain r²SCAN's. ε∞ is from our DFT code, by perturbation theory on a 3×3×3 mesh, with the cells as VASP had relaxed them. The ions' part of κ is VASP's, with Born charges from a finite field at one k-point. The spectrum is VASP's, of independent electrons on a 3×3×3 mesh, with the empty bands raised by HSE06's shift. Tauc's line is fitted where α is 30,000 to 200,000 per cm, and no gap is given where it ends well below the cells' lowest transitions. The index is at 633 nm, from our DFT code's ε∞, with that spectrum's dispersion.", "check_against_measurements": {"summary": "Against measurements on dense films and bulk glasses of oxides and oxynitrides, this method's mean error, and its root-mean-square error in a change, were: density 1% low and 5% (45 cases); Young's modulus 18% low and 21% (29 cases); index 1% high and 3% (34 cases); dielectric constant κ 3% low and 37% (76 cases); Tauc gap 13% low and 23% (31 cases, and 1 with no value). Over amorphous materials of all sorts, they were 1% high and 2% for 50 bond lengths, and 1% high and 13% for 53 coordination numbers. No formation energy or thermal conductivity was compared. Those cases had ε∞ from VASP's finite field at one k-point, so the index and κ with our DFT code's ε∞ haven't been compared with measurements.", "properties": {"density": {"bar": "met", "least_change_taken_as_resolved": "12%"}, "Young's modulus": {"bar": "missed, with an error in a change of 21% (23% among films), against a bar of 11% and 64% for predicting no change", "least_change_taken_as_resolved": "26%"}, "refractive index": {"bar": "missed, with an error in a change of 4.1% among films, against a bar of 3.5% and 19% for predicting no change", "least_change_taken_as_resolved": "7%"}, "dielectric constant κ": {"bar": "missed, with an error in a change of 37% (45% among films), against a bar of 15% and 90% for predicting no change", "least_change_taken_as_resolved": "57%"}, "mean bond length": {"bar": "missed, with an error in a change of 2.7% among films, against a bar of 2% and 22% for predicting no change", "least_change_taken_as_resolved": "4%"}, "mean coordination number": {"bar": "missed, with an error in a change of 13% (15% among films), against a bar of 10% and 69% for predicting no change", "least_change_taken_as_resolved": "17%"}}}, "atoms_in_the_cell": {"In": 18, "O": 63, "Sn": 18}, "density_g_per_cm3": 6.978, "youngs_modulus_gpa": 130.121, "mean_coordination": 5.917, "mean_bond_length_angstrom": 2.122, "formation_energy_ev_per_atom": -1.797, "static_dielectric_constant": 18.125, "refractive_index": 2.206, "bulk_modulus_gpa": 141.619, "shear_modulus_gpa": 48.305, "electronic_dielectric_constant": 4.545, "hse06_gap_between_levels_at_gamma_ev": 2.104, "failures": [], "structure_from_the_learned_potential": {"cubic_cell_side_angstrom": 10.762, "positions_angstrom": {"In": [[0.113, 3.948, 9.148], [7.539, 9.086, 6.058], [10.095, 0.357, 4.422], [10.645, 8.212, 1.282], [4.835, 1.534, 5.299], [1.948, 5.354, 5.931], [5.674, 6.015, 5.773], [3.425, 8.513, 6.205], [5.244, 8.968, 3.115], [10.665, 2.812, 6.352], [2.154, 0.673, 8.195], [4.533, 0.879, 0.364], [7.485, 9.597, 0.01], [5.614, 8.217, 8.514], [5.988, 0.554, 8.023], [5.491, 6.229, 0.466], [8.644, 6.499, 10.248], [2.276, 10.286, 3.12]], "O": [[3.626, 2.355, 1.905], [9.171, 5.017, 3.088], [9.443, 7.973, 2.983], [6.258, 3.957, 0.947], [5.495, 4.27, 7.027], [3.756, 6.038, 4.869], [6.453, 2.509, 9.211], [9.238, 0.136, 2.378], [6.552, 7.75, 4.404], [10.334, 6.184, 0.791], [4.333, 7.021, 7.389], [6.929, 9.419, 1.992], [3.079, 10.674, 9.883], [9.008, 1.033, 10.325], [4.054, 1.659, 7.493], [0.949, 10.103, 1.069], [4.028, 7.727, 10.07], [9.097, 2.667, 1.78], [3.37, 8.635, 4.134], [8.02, 4.406, 5.959], [3.783, 10.039, 1.632], [0.914, 2.288, 8.219], [4.722, 7.267, 2.135], [6.759, 2.401, 3.486], [1.731, 7.082, 7.149], [9.052, 6.591, 5.103], [9.235, 8.625, 10.638], [9.972, 8.651, 6.375], [5.374, 9.57, 6.84], [3.819, 5.005, 1.829], [0.655, 9.534, 4.122], [6.608, 1.781, 6.443], [0.234, 10.283, 8.951], [4.187, 3.31, 4.295], [9.073, 2.569, 7.951], [1.259, 6.511, 4.223], [2.071, 9.657, 7.168], [3.607, 2.578, 10.076], [0.919, 1.297, 2.887], [7.912, 10.256, 7.93], [0.691, 2.731, 0.326], [10.51, 0.703, 6.447], [2.731, 4.639, 7.737], [6.782, 7.565, 10.004], [1.688, 5.032, 10.142], [9.834, 7.048, 8.514], [2.906, 0.932, 4.595], [4.423, 5.181, 9.704], [10.617, 4.808, 7.139], [1.502, 7.888, 9.674], [7.864, 5.134, 8.506], [9.166, 4.16, 10.463], [7.114, 7.234, 6.971], [1.97, 7.795, 1.72], [5.754, 10.236, 9.78], [1.418, 4.142, 2.369], [6.523, 5.046, 3.825], [6.575, 1.174, 1.049], [7.426, 6.389, 1.341], [1.519, 3.48, 5.223], [5.513, 0.117, 3.888], [8.122, 10.462, 4.683], [9.617, 2.436, 4.573]], "Sn": [[2.675, 9.024, 0.165], [10.499, 1.063, 1.128], [8.899, 6.058, 7.041], [7.696, 2.685, 0.18], [10.579, 7.825, 4.635], [3.031, 6.709, 3.079], [2.297, 2.631, 3.631], [7.286, 0.421, 2.937], [5.275, 3.719, 2.667], [8.173, 3.648, 4.112], [7.875, 6.698, 3.221], [2.847, 6.365, 8.929], [7.28, 3.42, 7.549], [4.254, 3.548, 8.436], [9.532, 0.631, 8.25], [0.459, 8.505, 8.005], [2.606, 3.749, 0.651], [10.281, 4.345, 1.529]]}}, "structure_relaxed_by_dft": {"cubic_cell_side_angstrom": 10.744, "positions_angstrom": {"In": [[0.113, 3.965, 9.135], [7.524, 9.06, 6.04], [10.086, 0.357, 4.42], [10.625, 8.203, 1.296], [4.829, 1.521, 5.293], [1.933, 5.345, 5.915], [5.648, 6.012, 5.758], [3.414, 8.524, 6.186], [5.226, 8.951, 3.1], [10.644, 2.808, 6.347], [2.146, 0.694, 8.182], [4.53, 0.873, 0.363], [7.476, 9.583, 0.01], [5.61, 8.201, 8.5], [5.966, 0.553, 8.008], [5.488, 6.22, 0.462], [8.631, 6.492, 10.233], [2.277, 10.262, 3.111]], "O": [[3.619, 2.334, 1.904], [9.16, 5.016, 3.097], [9.418, 7.969, 2.99], [6.241, 3.946, 0.941], [5.49, 4.263, 7.005], [3.737, 6.004, 4.849], [6.434, 2.502, 9.193], [9.227, 0.127, 2.367], [6.53, 7.739, 4.405], [10.336, 6.18, 0.794], [4.314, 7.02, 7.37], [6.927, 9.384, 1.992], [3.067, 10.668, 9.867], [8.99, 1.032, 10.311], [4.05, 1.663, 7.473], [0.954, 10.091, 1.063], [4.027, 7.718, 10.056], [9.08, 2.668, 1.79], [3.352, 8.608, 4.119], [8.023, 4.387, 5.946], [3.789, 10.013, 1.625], [0.934, 2.321, 8.201], [4.728, 7.23, 2.143], [6.747, 2.391, 3.474], [1.715, 7.088, 7.102], [9.022, 6.59, 5.103], [9.224, 8.606, 10.623], [9.938, 8.652, 6.364], [5.359, 9.562, 6.814], [3.802, 4.985, 1.822], [0.653, 9.511, 4.107], [6.611, 1.775, 6.426], [0.227, 10.274, 8.95], [4.179, 3.3, 4.295], [9.057, 2.561, 7.949], [1.238, 6.482, 4.189], [2.068, 9.658, 7.168], [3.604, 2.578, 10.056], [0.915, 1.296, 2.887], [7.885, 10.226, 7.922], [0.7, 2.716, 0.318], [10.491, 0.695, 6.45], [2.731, 4.64, 7.717], [6.773, 7.555, 9.996], [1.703, 5.03, 10.128], [9.816, 7.042, 8.498], [2.902, 0.917, 4.594], [4.442, 5.184, 9.668], [10.605, 4.814, 7.124], [1.505, 7.872, 9.642], [7.854, 5.115, 8.498], [9.15, 4.16, 10.455], [7.089, 7.219, 6.976], [1.971, 7.782, 1.712], [5.738, 10.214, 9.763], [1.412, 4.129, 2.373], [6.505, 5.035, 3.821], [6.568, 1.165, 1.047], [7.423, 6.358, 1.339], [1.508, 3.47, 5.211], [5.504, 0.11, 3.884], [8.114, 10.444, 4.678], [9.602, 2.428, 4.569]], "Sn": [[2.669, 9.012, 0.154], [10.488, 1.062, 1.127], [8.877, 6.05, 7.034], [7.682, 2.684, 0.18], [10.56, 7.806, 4.636], [3.02, 6.679, 3.062], [2.296, 2.617, 3.631], [7.278, 0.41, 2.931], [5.266, 3.712, 2.667], [8.161, 3.637, 4.099], [7.851, 6.694, 3.216], [2.851, 6.36, 8.904], [7.269, 3.41, 7.53], [4.253, 3.548, 8.42], [9.499, 0.62, 8.239], [0.454, 8.502, 7.989], [2.592, 3.725, 0.652], [10.263, 4.35, 1.539]]}}, "run_times": ["melt and quench on the learned potential PET-MAD-S 1.6 (99 atoms): 2,568 s on 16 vCPUs (Intel Xeon).", "r²SCAN response to a field in our DFT code, 4 runs (99 atoms): 30 to 33 s each on one H100."]}